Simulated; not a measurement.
{"formula": "SrHfGeO5", "space_group": "C2/c", "property": "band gap under pressure", "method": {"name": "r²SCAN, from cells of slightly less and more volume with the shape and atoms relaxed, at 0 K", "program": "dft", "known_error": "In our tests of r²SCAN on nine mostly stiff crystals without moments, the gap's dE/d ln V was on average 1.0 eV from the measured one and its dE/dP 7 meV per GPa, though a soft crystal's error per GPa can be many times that."}, "notes": ["The slopes leave out spin–orbit coupling, which can change them.", "The remaining notes are on the crystal's structure and ground state.", "The gap in r²SCAN is typically 20 to 30% too narrow, by our tests."], "structure": {"cell": {"a": 6.971, "b": 9.315, "c": 7.512, "beta": 113.49}, "sites": [["Sr", "4e", 0, 0.3304, 0.25], ["Hf", "4a", 0, 0, 0], ["Ge", "4e", 0, 0.6827, 0.25], ["O", "4e", 0, 0.074, 0.25], ["O", "8f", 0.1006, 0.2095, 0.6143], ["O", "8f", 0.1856, 0.4344, 0.9128]], "relaxed_in": "r²SCAN", "starting_structure": "a calculated one from the Alexandria database"}, "values": {"gap_slope_with_pressure_meV_per_GPa": 31.8, "gap_slope_with_log_volume_eV": -3.39, "least_direct_gap_slope_with_log_volume_eV": -3.39, "hydrostatic_bulk_modulus_GPa": 106}, "ground_state": {"method": "r²SCAN", "program": "dft", "energy_above_hull_meV_per_atom": 0, "band_gap_eV": 4.35, "band_gap_with_spin_orbit_eV": 4.34, "magnetic_order": "none"}, "notes_on_the_results": {"notes": ["With 2% less and more volume (steps of 0.02 in ln V), and the shape and atoms relaxed, the pressure changes by +2.21 and −2.05 GPa, which is a bulk modulus of 106 GPa. Each 1% of volume changes a by 0.54%, b by 0.18% and c by 0.42%, and the angles too.", "The r²SCAN gap changes by +66 meV when squeezed and by −69 meV when stretched, so dE/d ln V is −3.39 eV and dE/dP is 31.8 meV per GPa.", "The gap stays direct, so the least direct gap has nearly the same slope."]}, "run_times": {"this_property": ["r²SCAN relaxation in a fixed cell, 9 runs (16 atoms, 175 k-points): from 11 s (1 step) to 23 s (4 steps) on 16 vCPUs (AMD EPYC), summing to 2.6 min.", "r²SCAN single point with band energies, 3 runs (16 atoms, 45 k-points): from 8 s to 10 s (both of those: bands at 58 k-points) on 16 vCPUs (AMD EPYC), summing to 27 s.", "Together these used 49 vCPU-minutes."]}}